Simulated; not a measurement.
{"formula": "Li2GeO3", "space_group": "Cmc2_1", "property": "refractive index and optical absorption", "method": {"name": "r²SCAN by independent particles, moved to HSE06's gap, without excitons, local fields, phonons or spin–orbit coupling", "program": "dft", "known_error": "In our tests on 54 crystals with direct gaps over 1.2 eV, it missed the refractive index measured below the gap by 3% on average, while Abbe numbers were about a quarter too high, and absorption near the edge was often only half the measured."}, "notes": ["The remaining notes are on the crystal's structure and ground state.", "The gap in r²SCAN is typically 20 to 30% too narrow, by our tests."], "caution": "The crystal's structure or ground state is in some doubt; see the notes after the results.", "values": {"refractive_index_at_long_wavelengths": 1.67, "electronic_permittivity": 2.8, "refractive_index_at_589_nm": 1.69, "refractive_index_at_589_nm_by_polarisation": {"along a": 1.71, "along b": 1.68, "along c": 1.69}, "birefringence_at_long_wavelengths": 0.028, "birefringence_at_589_nm": 0.029, "abbe_number": 51, "onset_of_direct_absorption_at_1_per_μm_eV": 5.75, "onset_above_band_gap_eV": 0.08, "onset_of_direct_absorption_at_10_per_μm_eV": 6.27, "direct_absorption_at_589_nm_per_μm": 0, "efficiency_of_an_ideal_solar_cell_0.5_μm_thick_by_direct_absorption_percent": 0.0}, "measured": ["The measured optical gap is 6 eV, at an unstated temperature, from the intrinsic absorption, on a crystal, taken here to be of the form with space group Cmc2_1 (Trukhin et al., Journal of Luminescence, 1997).", "A measured optical gap includes the effect of vibrations, which usually narrow it, by as much as 1 eV in the widest gaps. The exciton's binding lowers it too, and only some calculations include that. It can lie above a calculated one where the gap is indirect or forbidden, or where it is read from a Tauc plot, which depends on the kind of transition that is assumed.", "Measured: refractive index 1.7 (at 589 nm).", "Measured: refractive index 1.73 (orthorhombic, at 589 nm).", "Measured: refractive index 1.73 (orthorhombic, at 589 nm, single value)."], "structure": {"cell": {"a": 9.583, "b": 5.449, "c": 4.852}, "sites": [["Li", "8b", 0.1755, 0.158, 0], ["Ge", "4a", 0, 0.3209, 0.4912], ["O", "4a", 0, 0.3655, 0.8621], ["O", "8b", 0.1532, 0.1813, 0.3974]], "relaxed_in": "r²SCAN", "starting_structure": "a measured one from the Crystallography Open Database"}, "ground_state": {"method": "r²SCAN", "program": "dft", "energy_above_hull_meV_per_atom": 5, "magnetic_order": "none"}, "notes_on_the_results": {"notes": ["Every transition is moved up by 1.15 eV, which makes the least direct gap 5.73 eV, as in HSE06. The band gap in HSE06 is 5.67 eV, and without phonons nothing is absorbed between the two.", "The transition across r²SCAN's least direct gap, at Γ, is allowed: its Kane energy 2|p|²/m is 2.47 eV, as a mean over polarisations (0.00 along a, 0.00 along b and 7.4 along c). Another strong transition lies only 0.07 eV higher, and isn't counted.", "Some polarisation reaches 1 per μm at 5.73 eV, and at 5.90 eV all of them do, a spread of 0.17 eV. By axis, it is first reached at 5.81 eV along a, 5.90 eV along b and 5.73 eV along c.", "Up to 13 eV, the mean ε₂, smoothed, has peaks of 2.1 at 8.8 eV, 2.8 at 10.2 eV and 3.3 at 11.4 eV.", "The onsets share the error of HSE06's gap. In our tests on crystals other than halides to which it gave 4 to 6 eV, HSE06 missed 14 measured band gaps by 0.4 eV on average, nearly always too narrow, and 28 edges of absorption by as much, either way.", "The remaining notes are on the crystal's structure and ground state.", "The crystal lies 5 meV per atom above another structure of this formula, one built by analogy with a form of Li₂SnO₃, in space group C2/c."]}, "run_times": {"this_property": ["HSE06 single point with band energies (12 atoms, 48 k-points, bands at 5 k-points): 20 s on 16 vCPUs (AMD EPYC).", "r²SCAN single point with independent-particle optics, 2 runs (12 atoms, 120 k-points): 20 s (1 k-point for the optics, 21 empty bands) and 2.6 min (31 empty bands) on 4 vCPUs (AMD EPYC).", "Together these used 17 vCPU-minutes."]}}